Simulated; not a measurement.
{"fragment": "SiH3SiH2SiH2", "formula": "Si3H7", "covered_by": "Cl*, 7 in the cell, or 7.2 a nm²", "face": "CsCl-type RuSi(110)", "about": "Part of a network of reactions for the thermal atomic layer deposition of RuSi on itself. The slab was cut from the crystal at rev-vdW-DF2's lattice (a = 2.931 Å), and is 6.3 Å thick, with its lowest 50% of atoms held and Ru and Si outermost. In rev-vdW-DF2 it had the lowest surface energy of 8 endings of 5 low-index faces that aren't polar, each in its smallest cell, at chemical potentials midway between those of the film's equilibria with its two neighbouring solids. In rev-vdW-DF2's tests of this slab with Cl, CO and an adatom, a finer k-mesh than the energies' moved an energy of adsorption by up to 0.03 eV (1.5%), a wider cell (where the site was the same) by 0.02 eV (1.1%), and more held layers by 0.04 eV (2.2%), where the percentages are of those energies' mean size. The film is taken to be this form of the crystal, though it may grow in another, or be amorphous.", "method": "Plane-wave PAW DFT in our DFT code. rev-vdW-DF2 made the structures and vibrations, from starts that learned potentials proposed, and r²SCAN+rVV10, optB88-vdW and RPBE are single points on those structures. optB88-vdW is close kin to rev-vdW-DF2, so their agreement shows little. RPBE has no dispersion, so it binds large fragments too weakly, to the slab and to each other. A star marks what is adsorbed. Energies are electronic, with no zero-point energy unless they say so. PET-MAD ran with D3 dispersion. The slab is Ru32Si32, with its lowest 32 atoms held, in a cell of 0.97 nm² by 25 Å, with a dipole correction. Its k-mesh is 2×2 shifted for structures and 3×3 for energies, which are extrapolated from a Gaussian smearing of 0.2 eV. Each energy had a search for lower electronic states. rev-vdW-DF2's also tested for a magnet, and the other methods have spin only where it found one. In a bond or a structure the slab's atoms are marked (s) and the layer's (l), and z is from the slab's highest atom under the layer alone. Atoms count as bonded within 1.22 times the sum of their covalent radii plus 0.1 Å, and hollows of different stacking aren't told apart. Wavenumbers are with the slab held still, so by the reduced mass the stretch of a bond to one of its atoms is too low, by up to about half where that atom is much the lighter. The layer is held still too, so the stretch of a heavy atom's bond to one of its light atoms can be several times too low. The layer's copies are spectators, and whatever the equation names is added to them. Every structure has that same count, which stay whole on the slab but are arranged anew, and its energy is taken against the layer alone, as its own search arranged it, which needn't be the lowest way. What is added can squeeze the spectators into the rest of a small cell, which can cost more than on a wide face at this coverage. Only a metal atom that is added, bare or in a complex, may bond to spectators, and not if one of its ligands is their like. Any other bond to one counts as another species, and so as another step. Whether such a layer would form, or last at a process's temperature, isn't tested here.", "the_layer_alone_in_rev-vdW-DF2": {"copies_by_their_bonds": {"Cl to 1 Ru and 1 Si": 4, "Cl to 1 Ru": 1, "Cl to 2 Ru and 1 Si": 1, "Cl to 1 Si": 1}}, "known_errors": ["Against 9 binding energies of H, O and small molecules on Ru, Rh and Ir, derived from measurements, the mean absolute error was 0.33 eV (29% of the mean size) in rev-vdW-DF2, 0.49 (43%) in r²SCAN+rVV10, 0.33 (29%) in optB88-vdW and 0.29 (25%) in RPBE. In rev-vdW-DF2, all of them were too strong. RPBE's error is mostly that of NH₃ and two alkanes, which it binds too weakly or not at all. In rev-vdW-DF2, 7 differences between them of over 0.2 eV (0.61 on average) were 25% off, and 100% had the right sign. So rev-vdW-DF2 missed our pass mark (0.2 eV and 25%, with differences under 50% off and 85% right in sign). Trends between faces are barely tested. No measured case had a halogen, a precursor or a large ligand, or was on Mo or a compound.", "That check is of clean faces. Among spectators only two values were checked, water's binding among O on Ru and CO's barrier to burning among O on Rh (with 0.44 of a layer, against the measured 0.5), and the mean absolute error was 0.18 eV (20% of the mean size) in rev-vdW-DF2, 0.33 (37%) in r²SCAN+rVV10, 0.18 (21%) in optB88-vdW and 0.27 (30%) in RPBE. These are too few for a pass.", "A lower arrangement may exist. A fragment that is no step's reactant has seldom had such a start.", "Of 161 random states and tops on covered faces, a search twice as long from another seed found one lower by over 0.1 eV for 29 (18%), by 1.12 eV at most, and only a higher one for 25. It found one for 1 of the 2 that had none.", "In 14 random cases with no spin in the narrower cells, VASP's r²SCAN+rVV10 gave the saddles' heights over their two ends within 0.008 eV of this program's on average (1.0% of their mean size), and 0.04 eV at worst."], "search": "The learned potential PET-MAD relaxed 128 starts, and then 64 changes to the lowest. Some were set aside, as it bonded to a spectator (41 starts); a spectator rose out of contact with the slab (24 starts); two spectators came within bonding distance (2 starts); it broke up (1 start). Another learned potential relaxed the lowest again. DFT relaxed 5 of the proposed structures.", "reaction": "3 SiH4(g) → SiH3SiH2SiH2* + 2.5 H2(g)", "its_energy_eV": {"covered": {"rev-vdW-DF2": -1.06, "r²SCAN+rVV10": -0.97, "optB88-vdW": -0.93, "RPBE": 0.99, "range": "2.05 eV, 208% of their mean size (0.13 eV without RPBE)", "signs": "differ, but only by RPBE's"}, "clean": {"rev-vdW-DF2": -3.32, "r²SCAN+rVV10": -3.55, "optB88-vdW": -2.93, "RPBE": -1.91}}, "rise_from_the_clean_face_eV": {"rev-vdW-DF2": 2.27, "r²SCAN+rVV10": 2.58, "optB88-vdW": 2.01, "RPBE": 2.9, "range": "0.89 eV, 36% of their mean size (0.57 eV without RPBE)", "signs": "agree"}, "in_rev-vdW-DF2": {"bonded": "Si to 2 Ru; H to 1 Ru (×3); Si to 2 Ru and 1 Si", "bonded_on_the_clean_face": "Si to 2 Ru (×3); H to 1 Ru", "bonds_to_the_slab_Å": {"Si1–Ru(s)": [2.49, 2.52], "H2–Ru(s)": [1.7], "Si7–Ru(s)": [2.54, 2.55], "Si7–Si(s)": [2.88], "H9–Ru(s)": [1.67], "H10–Ru(s)": [1.71]}, "own_bonds_Å": {"Si1–H2": 1.7, "Si1–H3": 1.49, "Si1–Si4": 2.39, "Si4–H5": 1.49, "Si4–H6": 1.5, "Si4–Si7": 2.39, "Si7–H8": 1.49, "Si7–H9": 1.76, "Si7–H10": 1.69}, "bader_charge_e": 0.48, "bader_charges_e": {"Si1": 1.24, "Si4": 1.45, "Si7": 1.4}, "work_function_eV": {"the_layer_alone": 5.92, "with_it": 5.44}, "wavenumbers_cm-1": "105 161 195 202 229 233 262 383 410 432 449 461 508 576 593 642 662 675 745 973 977 1165 1176 1626 1662 1760 2107 2135 2144 2149", "to_the_nearest_spectators_Å": ["H2–Cl(l) 2.67", "Si1–Cl(l) 2.91", "Si4–Cl(l) 3.07"], "structure_Å": "Si1 0.00 0.00 1.51; H2 -0.85 -1.43 1.15; H3 0.98 -0.67 2.42; Si4 -1.52 1.25 2.87; H5 -2.16 0.45 3.95; H6 -0.80 2.35 3.60; Si7 -3.13 2.35 1.48; H8 -4.05 3.04 2.44; H9 -4.42 1.20 1.12; H10 -2.21 3.70 1.06; Ru(s) 0.93 1.18 -0.47; Ru(s) -0.80 -1.24 -0.53; Si(s) -1.70 1.16 -0.72; Ru(s) -4.19 1.24 -0.54; Ru(s) -2.66 3.76 -0.59; Cl(l) -1.65 -3.92 1.70; Cl(l) 0.42 2.87 1.32; Cl(l) -3.35 -1.13 2.19"}, "notes_on_the_results": {"doubts": ["SiH3SiH2SiH2*, with the layer, moves an atom of the slab by about 0.85 Å, so it doesn't simply lie on the face as that was cut."]}, "run_times": ["a search for a fragment's layers with the learned potential PET-MAD (80 atoms): 1,948 s on 16 vCPUs (AMD EPYC).", "anneals by molecular dynamics, and relaxations with a learned potential, and not DFT (71 atoms): 162 s on one shared H100.", "relaxations with a learned potential, and not DFT, 2 runs (71 to 81 atoms): 2 to 3 s each on one shared H100.", "rev-vdW-DF2 relaxation of a slab in our DFT code, 10 runs (71 to 81 atoms): 51 to 528 s each on 16 vCPUs (AMD EPYC, Intel Xeon).", "rev-vdW-DF2 single point on a slab in our DFT code, with a search for lower electronic states, 4 runs (71 to 81 atoms): 20 to 595 s each on 16 vCPUs (AMD EPYC, Intel Xeon).", "a search for a fragment's poses with the learned potential PET-MAD (74 atoms): 651 s on 16 vCPUs (AMD EPYC).", "a search for a fragment's poses among spectators with the learned potential PET-MAD (81 atoms): 491 s on 16 vCPUs (AMD EPYC).", "r²SCAN+rVV10 single point on a slab in our DFT code, with a search for lower electronic states, 2 runs (71 to 81 atoms): 83 to 303 s each on 16 vCPUs (AMD EPYC, Intel Xeon).", "optB88-vdW single point on a slab in our DFT code, with a search for lower electronic states, 2 runs (71 to 81 atoms): 33 to 35 s each on 16 vCPUs (AMD EPYC).", "RPBE single point on a slab in our DFT code, with a search for lower electronic states, 2 runs (71 to 81 atoms): 23 to 45 s each on 16 vCPUs (AMD EPYC, Intel Xeon).", "rev-vdW-DF2 force constants of an adsorbate by finite differences in our DFT code, 2 runs (81 atoms): 300 to 1,017 s each on 16 vCPUs (AMD EPYC, Intel Xeon)."]}